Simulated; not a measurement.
{"formula": "NiCu3Al4", "space_group": "P4/mmm", "property": "optical response and colour of a metal", "method": {"name": "r²SCAN", "program": "dft", "known_error": "In our tests on 21 metals, its reflectance near 633 nm missed the measured one by 4 percentage points in the median, but by 19 to 28 in copper, TiN and AuAl₂, and in an earlier test by 38 in VN."}, "notes": ["The spectrum is that of independent particles, without local fields or spin–orbit coupling. The free electrons' damping isn't calculated, but taken as 0.1 eV. The transitions between bands are smeared by 0.1 eV, and their lifetimes, which would smooth peaks and dips, are left out.", "A reflectance is a flat surface's at normal incidence, and the colour is that of its mirror reflection in daylight. They and ε are means over polarisations. The film is free-standing and has that mean ε, and the sunlight is AM1.5G. The sphere is far smaller than the wavelength, and a value for a range is a mean over photon energy.", "r²SCAN puts the filled d bands of Cu too high, so any transitions from them begin too low, in a true metal by some tenths of an eV.", "The lowest plasmon is taken as the first energy at which ε₁ rises through zero with an ε₂ under 2, or under 5 if that zero is sharp. The strongest peak of energy loss can lie far higher. Over 8 eV ε₁ often grazes zero, so the plasmon can be many eV wide, and another zero could have counted. Its energy hasn't been tested against measurement."], "structure": {"cell": {"a": 2.921, "c": 11.789}, "sites": [["Ni", "1a", 0, 0, 0], ["Cu", "1b", 0, 0, 0.5], ["Cu", "2g", 0, 0, 0.246], ["Al", "2h", 0.5, 0.5, 0.1169], ["Al", "2h", 0.5, 0.5, 0.3719]], "relaxed_in": "r²SCAN", "starting_structure": "a calculated one from the Alexandria database"}, "values": {"unscreened_plasma_energy_of_free_electrons_eV": 6.2, "least_unscreened_plasma_energy_over_polarisations_eV": 5.63, "polarisation_of_plasmon_and_onset": "across c", "lowest_plasmon_eV": 16.69, "interband_onset_eV": null, "reflectance_percent": {"450 nm": 67, "550 nm": 69, "633 nm": 67, "650 nm": 67}, "permittivity_at_633_nm": {"ε1": -10, "ε2": 32}, "interband_ε2": {"0.5 eV": 42, "0.75 eV": 24, "1 eV": 32, "1.25 eV": 39, "1.5 eV": 44, "2 eV": 31, "3 eV": 14, "5 eV": 6.8}, "plasmonic_quality_−ε1/ε2_at_633_nm": 0.32, "colour_CIELAB": {"L*": 86, "a*": -2, "b*": 1, "C*": 2}, "sunlight_absorbed_by_an_opaque_piece_percent": 31, "daylight_through_a_10_nm_film_percent": 14, "width_of_hyperbolic_range_eV": 0.0, "absorption_of_a_small_sphere_in_water_um2_per_um3": {"400 to 700 nm": 12, "700 to 1350 nm": 3.6}, "mean_interband_ε2_from_800_to_2500_nm": 35}, "ground_state": {"method": "r²SCAN", "program": "dft", "energy_above_hull_meV_per_atom": 47, "magnetic_order": "none"}, "notes_on_the_results": {"notes": ["The free electrons' plasma energy is 6.20 eV (6.5 across c and 5.6 along c). The plasmon is given for light polarised across c, where the crystal conducts best. That polarisation's ε₁ first rises through zero at 1.24 eV, but with an ε₂ of 36 that is too damped to count as a plasmon. The lowest zero that is sharp, or has little loss, is the plasmon at 16.69 eV.", "Up to 8 eV, the mean ε₂ of the transitions between bands has a local peak of 47 at 1.4 eV. For light polarised across c, the ε₂ of the transitions between bands is already over 1 at 0.3 eV, the lowest energy that is looked at, so no onset is given. A clear window, in which it stays under 1 just above the plasmon, is looked for only where the plasmon lies under 5 eV.", "At 633 nm, depending on the polarisation, it reflects 66% across c and 68% along c, a contrast of 2 points.", "The absorption of a small sphere of it in water has no strong, clear peak between 0.5 and 5 eV, but rises to 78 μm² per μm³ by 5 eV. The sphere's plasmon needs ε₁ near −3.5 and a small ε₂.", "From 1.01 eV to 1.23 eV, ε₁ is negative for one polarisation and positive for another. But to count as hyperbolic it has to be larger in size than ε₂ in both, and no such range is 0.05 eV wide. Within that stretch it comes nearest at 1.09 eV, where ε is −5.2 + 35i across c and 5.8 + 41i along c."]}, "run_times": {"this_property": ["r²SCAN single point with independent-particle optics (8 atoms, 576 k-points, 288-point k-mesh for the optics, 84 bands, k·p interpolation between the k-points): 80 s on 4 vCPUs (AMD EPYC)."]}}